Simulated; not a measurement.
{"formula": "Hf4GeSi", "space_group": "I422", "property": "relaxed structure and formation energy", "method": {"name": "r²SCAN", "program": "dft", "known_error": "On alloys and other crystals with few anions or none in our tests, it missed measured formation enthalpies by 0.05 eV per atom and volumes by 1.5% on average. Its competing phases and elements may have used any of our builds. Put on one zero, their energies agreed within 0.13 meV per atom in nine of ten, but about one magnetic run in fifty ended in another state."}, "notes": ["A learned potential took the relaxation's first steps, and DFT finished it. No distortion of lower symmetry was looked for, except any that an order of spins or orbitals brings, so the crystal may be unstable against one.", "The values with spin–orbit coupling rest on a further run, with no atom moved. All the others leave it out.", "The hull is built from a list of measured and predicted phases of these elements, in the same method. Most of those were relaxed by a learned potential and then loosely by DFT, which in a few left the potential's cell as it was.", "In our tests the cohesive energies of 22 transition metals missed by 0.4 eV per atom on average, and a compound carries its elements' errors in proportion.", "The states at the Fermi level are averaged over about 0.1 eV.", "The formation energy is relative to hcp Hf, diamond Ge and diamond Si."], "structure": {"cell": {"a": 6.584, "c": 5.221}, "sites": [["Hf", "8j", 0.3442, 0.8442, 0.25], ["Ge", "2a", 0, 0, 0], ["Si", "2b", 0, 0, 0.5]], "relaxed_in": "r²SCAN", "before_relaxation": {"source": "a calculated one from the Open Quantum Materials Database", "space_group": "I422", "cell": {"a": 6.601, "c": 5.246}, "sites": [["Hf", "8j", 0.3439, 0.8439, 0.25], ["Ge", "2a", 0, 0, 0], ["Si", "2b", 0, 0, 0.5]]}}, "values": {"formation_energy_eV_per_atom": -0.75, "energy_above_hull_meV_per_atom": 3, "cohesive_energy_eV_per_atom": 6.42, "band_gap_eV": 0.0, "states_at_fermi_level_per_eV_per_atom": 0.38, "unenhanced_sommerfeld_coefficient_mJ_per_K2_per_mol_of_atoms": 0.89, "density_g_per_cm3": 11.95, "volume_Å3_per_atom": 18.86, "magnetic_order": "none", "formation_energy_with_spin_orbit_eV_per_atom": -0.751, "band_gap_with_spin_orbit_eV": 0.0, "states_at_fermi_level_with_spin_orbit_per_eV_per_atom": 0.37, "dimensions_of_bonding": 3, "is_polar": false, "nearest_neighbours_Å": {"Ge–Si": 2.61, "Hf–Ge": 2.81}, "neighbours": {"Hf": "2 Ge at 2.81 Å, 2 Si at 2.81 Å and 11 Hf at 2.90 to 3.52 Å", "Ge": "2 Si at 2.61 Å and 8 Hf at 2.81 Å", "Si": "2 Ge at 2.61 Å and 8 Hf at 2.81 Å"}, "lowest_mixture_of_other_formulas": [{"formula": "Hf2Ge", "space_group": "I4/mcm", "share_of_atoms": 0.5, "formation_energy_eV_per_atom": -0.718, "structure_is_from": "the Materials Project"}, {"formula": "Hf2Si", "space_group": "I4/mcm", "share_of_atoms": 0.5, "formation_energy_eV_per_atom": -0.789, "structure_is_from": "the Materials Project"}], "energy_above_that_mixture_meV_per_atom": 3}, "notes_on_the_results": {"notes": ["Another structure of this formula, one from Alexandria in space group P4/mcc, lies 4 meV per atom below the crystal, which counts as a tie, and has nearly the same volume.", "No lower state came from starting with parallel spins."]}, "run_times": {"relaxation_and_ground_state": ["The learned potential PET-MAD, first guess at the structure, which DFT may not use (6 atoms): 15 s on 4 vCPUs (AMD EPYC).", "r²SCAN single point, 5 runs (6 atoms): from 9 s (7×7×7 k-mesh, light settings) to 19 s (768 k-points) on 4 vCPUs (AMD EPYC), summing to 74 s.", "r²SCAN relaxation (6 atoms, 7×7×7 k-mesh, 4 steps): 12 s on 4 vCPUs (AMD EPYC).", "r²SCAN relaxation (6 atoms, 768 k-points, 3 steps): 10 s on 16 vCPUs (AMD EPYC).", "r²SCAN single point with band energies (6 atoms, 360 k-points, bands at 216 k-points): 34 s on 4 vCPUs (AMD EPYC).", "r²SCAN single point with density of states (6 atoms, 6×6×6 k-mesh, 12×12×12 k-mesh for the density of states): 21 s on 4 vCPUs (AMD EPYC).", "r²SCAN+SOC single point with density of states (6 atoms, 6×6×6 k-mesh, 12×12×12 k-mesh for the density of states): 19 s on 16 vCPUs (AMD EPYC).", "Together these used 18 vCPU-minutes."]}}